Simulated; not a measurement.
{"formula": "BiSCl", "space_group": "Pnma", "property": "an insulator's quasiparticle gap, as photoemission measures it", "method": {"name": "G₀W₀, starting from the crystal as relaxed in r²SCAN+rVV10", "program": "dft", "settings": {"start": "HSE06"}, "as_run": ["G₀W₀ from HSE06, by the DFT code, on the structure that r²SCAN+rVV10 relaxed in the DFT code, with the screening's full dependence on frequency and without spin–orbit coupling or phonons."], "by_quantity": ["band gap, least direct gap: G₀W₀ from HSE06"], "in_general": "One step of many-body perturbation theory corrects a starting functional's band edges for screened exchange and correlation. Excitons, phonons and spin–orbit coupling, which usually lower absorption edges, are left out. Started from r²SCAN it averaged 0.1 eV above 24 simple solids' measured gaps, and started from HSE06 0.3, scattering by 0.2. From r²SCAN, shallow filled d levels left gaps too narrow, by 1.4 eV in CuCl and 0.5 in ZnO, probably partly because our basis is incomplete. The DFT code calculates the quasiparticle levels. Our own scripts extrapolate them in plane waves and k-points, interpolate the corrections onto the crystal's denser bands, and for heavy atoms may estimate spin–orbit coupling from its effect in r²SCAN."}, "notes": ["G₀W₀ from HSE06, by the DFT code, on the structure that r²SCAN+rVV10 relaxed in the DFT code, with the screening's full dependence on frequency and without spin–orbit coupling or phonons."], "structure": {"cell": {"a": 7.815, "b": 3.99, "c": 9.898}, "sites": [["Bi", "4c", 0.1394, 0.25, 0.1342], ["S", "4c", 0.3225, 0.25, 0.451], ["Cl", "4c", 0.0175, 0.25, 0.6909]], "relaxed_in": "r²SCAN+rVV10", "starting_structure": "a measured one from the Crystallography Open Database"}, "values": {"band_gap_by_G₀W₀_from_HSE06_in_eV": 2.98, "least_direct_gap_by_G₀W₀_from_HSE06_in_eV": 3.07, "excess_of_the_least_direct_gap_over_the_band_gap_by_G₀W₀_from_HSE06_in_eV": 0.09}, "notes_on_the_results": {"notes": ["Band gap by G₀W₀: 2.98 eV, indirect, from a point near k = (0, 0.19, 0) to Γ. At their nearest, the two edges' k-points lie 0.30 Å⁻¹ apart. The least direct gap is 3.07 eV, at Γ. Here k is in the reciprocal axes of the conventional cell.", "In HSE06, G₀W₀'s two edge states lie 2.56 eV apart. With bare exact exchange in place of HSE06's exchange and correlation they would lie 7.6 eV apart, so screening takes back 4.7 eV. The quasiparticles' weights Z are 0.78 at the top and 0.81 at the bottom.", "Convergence: 20 k-points, with the screening and the empty bands cut off at 100 eV, give an unconverged 2.87 eV. Extrapolating the mesh, from 8 and 20 points, changes that by −0.02 eV. Extrapolating the basis, by runs with harder PAW files and cutoffs of up to 260 eV on a coarser mesh, from r²SCAN, and by a remainder that is fitted to higher cutoffs in small cells, changes it by +0.13 eV. The numerical error is about ±0.06 eV, mostly from the basis.", "Spin–orbit coupling narrows r²SCAN's gap by 0.65 eV."], "on_the_method": {"caveats": ["The numerical error is about ±0.06 eV, mostly from the basis."], "uncertainty_of_the_calculation": {"band gap": "0.06 eV"}}}, "run_times": {"this_calculation": ["G₀W₀@HSE06 quasiparticle energies with their ground state (12 atoms, 8 k-points, 757 bands, 100 eV screening cutoff): 65 s on 4 vCPUs (AMD EPYC).", "G₀W₀@HSE06 quasiparticle energies with their ground state (12 atoms, 20 k-points, 757 bands, 100 eV screening cutoff): 40 s on 16 vCPUs (AMD EPYC).", "G₀W₀@r²SCAN quasiparticle energies with their ground state, 3 runs (12 atoms, 2 k-points): from 11 s (757 bands, 100 eV screening cutoff) to 33 s (1,557 bands, 165 eV screening cutoff) on 4 vCPUs (AMD EPYC), summing to 62 s.", "G₀W₀@r²SCAN quasiparticle energies with their ground state (12 atoms, 2 k-points, 3,010 bands, 260 eV screening cutoff): 67 s on 16 vCPUs (Intel Xeon).", "r²SCAN+rVV10 single point with band energies (12 atoms, 36 k-points, bands at 8 k-points): 6 s on 4 vCPUs (AMD EPYC).", "r²SCAN single point, 2 runs (12 atoms): 6 s (36 k-points) and 9 s (126 k-points) on 4 vCPUs (AMD EPYC).", "r²SCAN single point with band energies (12 atoms, 36 k-points, bands at 68 k-points): 13 s on 16 vCPUs (Intel Xeon).", "r²SCAN single point with band energies, 2 runs (12 atoms, 36 k-points): 5 s (bands at 2 k-points) and 7 s (bands at 21 k-points) on 4 vCPUs (AMD EPYC).", "r²SCAN+SOC single point with band energies (12 atoms, 36 k-points, with a search for the band edges over many further k-points): 10 s on 16 vCPUs (AMD EPYC).", "Together these used 45 vCPU-minutes."]}}